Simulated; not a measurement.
{"formula": "Y2MgRh3Ge4", "space_group": "P-4m2", "property": "electric field gradients and quadrupole couplings", "method": {"name": "r²SCAN", "program": "dft", "known_error": "In our tests on 74 crystals, 83 quadrupole couplings of various elements lay typically 10% from the measured ones, and within 25% four times in five, though small ones can be far off."}, "notes": ["The gradients are for atoms at rest. Vzz is the tensor's principal value of largest size. A coupling is the size of eQVzz/h, for the isotope's tabulated quadrupole moment Q (Stone, IAEA, INDC(NDS)-0833, 2021). A site's number counts its element's sites in the structure's order."], "caution": "Some of these results are doubtful; see the notes after them.", "structure": {"cell": {"a": 4.166, "c": 10.492}, "sites": [["Y", "2g", 0, 0.5, 0.2618], ["Mg", "1a", 0, 0, 0], ["Rh", "1b", 0.5, 0.5, 0], ["Rh", "2g", 0, 0.5, 0.6218], ["Ge", "1c", 0.5, 0.5, 0.5], ["Ge", "1d", 0, 0, 0.5], ["Ge", "2g", 0, 0.5, 0.8513]], "relaxed_in": "r²SCAN", "starting_structure": "a calculated one from the Alexandria database"}, "values": {"sites": {"Y": {"Vzz_1e21_V_per_m2": 3.55, "asymmetry": 0.03}, "Mg": {"Vzz_1e21_V_per_m2": 0.42, "asymmetry": 0.0, "Vzz_axis": "along c", "isotope": "25Mg", "quadrupole_coupling_size_MHz": 2.03, "highest_NQR_line_MHz": 0.608}, "Rh1": {"Vzz_1e21_V_per_m2": -1.05, "asymmetry": 0.0}, "Rh2": {"Vzz_1e21_V_per_m2": -0.71, "asymmetry": 0.99}, "Ge1": {"Vzz_1e21_V_per_m2": -5.02, "asymmetry": 0.0, "isotope": "73Ge", "quadrupole_coupling_size_MHz": 23.8, "highest_NQR_line_MHz": 3.96}, "Ge2": {"Vzz_1e21_V_per_m2": -4.67, "asymmetry": 0.0, "isotope": "73Ge", "quadrupole_coupling_size_MHz": 22.1, "highest_NQR_line_MHz": 3.69}, "Ge3": {"Vzz_1e21_V_per_m2": -1.4, "asymmetry": 0.59, "isotope": "73Ge", "quadrupole_coupling_size_MHz": 6.63, "highest_NQR_line_MHz": 1.07}}}, "ground_state": {"method": "r²SCAN", "program": "dft", "energy_above_hull_meV_per_atom": 77, "magnetic_order": "none"}, "notes_on_the_results": {"notes": ["At Y, Rh1, Rh2, Ge1, Ge2 and Ge3, a coarser mesh of k-points may change the gradient by up to a quarter, or by 0.04 × 10²¹ V/m² where it is small.", "Where the asymmetry is near 1, Vzz's sign and axis say little."]}, "run_times": {"this_property": ["r²SCAN single point with electric field gradients (10 atoms, 2,250 k-points): 28 s on 16 vCPUs (AMD EPYC).", "r²SCAN single point with electric field gradients (10 atoms, 968 k-points): 45 s on 4 vCPUs (AMD EPYC).", "Together these used 10 vCPU-minutes."]}}